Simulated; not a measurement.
{"material": "amorphous SiO₂/largely crystalline HfO₂ with an oxide layer of Ca, at 3.6×10¹⁴ cations/cm²", "family": "thinner and thicker dipole layers between amorphous silica and largely crystalline hafnia", "design": {"dopant": "Ca", "codopant": null, "share": 50, "cations": 4}, "added_cations_1e14_per_cm2": {"Ca": 3.63}, "method": "Learned potentials made this structure. NEP89 quenched the two films, and PET-MAD relaxed them, and then, with every mass set to 25 u, melted the middle of the stack at 5000 K, held it at 3200 K for 4.5 ps, cooled it to 1400 K in 9 ps and then to 100 K, and relaxed it. r²SCAN at 500 eV (PAW, Γ point, dipole correction) then relaxed it for up to 12 steps, towards 0.12 eV/Å. Atoms tagged 0 stayed where the potentials put them, and those tagged 2 moved as one body. The undoped stacks' and crystalline oxides' values were calculated beforehand in the DFT code, with the same PAW files. A threshold shift is the vacuum step of a blank, which is the same stack with a layer of HfO₂, less this stack's. The blank's layer has as many cations as this one. What HSE06 adds to the blank is taken from a blank with eight. No cell was tested for whether bonds still join the silica to the hafnia.", "check_against_measurements": "At this dose the method failed its check. With La, Al and Y, mean shifts from the blank were 0.165 V off, where predicting no shift gives 0.166, though the three came out in the measured order. From the stack with no layer, which wasn't the check's zero, they were 0.05 V off. The measured values were interpolated or scaled from other doses, and the other elements and quantities are unchecked at this one. No measured shift was compared for Ca.", "limits": "There is no silicon channel, gate metal or fixed charge, and the layer was put at the interface by hand. The potentials have no explicit long-range electrostatics. PET-MAD's energies favour large dipoles more than r²SCAN's do, so it probably exaggerates differences between layers. The slab's free faces can set its gap. The melt's height is fixed by an assumed volume for each oxide, which the added thickness mostly repeats.", "note": "This is one small glass. Its step scatters from glass to glass by 0.6 to 1.2 V, depending on the layer, so only the mean of many is a prediction. A state's shares are as the DFT code divides it among the atoms, and another division would give other shares.", "zero_of_the_shifts": "The blank only adds HfO₂ to HfO₂, which should shift nothing, yet its vacuum step lies 0.21 ± 0.05 V from that of the stack with no layer, for an unknown cause. So the zero of these shifts is unsure by about that much, and those from the blank were mostly more negative than the measured ones.", "threshold_shift_of_all_cells_V": {"mean": -0.455, "standard_error": 0.08, "cells": 128, "mean_from_the_stack_with_no_layer": -0.241}, "r2SCAN": {"vacuum_step_hafnia_less_silica_eV": -2.49, "slab_gap_eV": 3.1, "highest_filled_state_shares": {"O": 0.95, "Si": 0.05, "Hf": 0.0, "Ca": 0.0}, "lowest_empty_state_shares": {"O": 0.4, "Si": 0.0, "Hf": 0.6, "Ca": 0.0}, "threshold_shift_V": 1.242, "largest_force_left_eV_per_angstrom": 1.693, "dopants": {"Ca": {"effective_coordination_number": 4.41, "oxygen_bond_angstrom": 2.301, "share_of_its_oxygens_on_Si": 0.6, "share_of_its_oxygens_on_Hf": 0.6}}, "Si_O_Si_bridges": 45, "oxygens_on_one_Si": 7, "O_O_bonds": 0}, "structure_from_the_learned_potentials": {"cell_angstrom": [10.5, 10.5, 27.0], "elements": "O O O O O O O O O O Si O O Si O Si O Si Si Si O O Si O Si Si O O O O O O O O O Si Si Si Si O O O O Si Si Si Si O O O O O O Si O Si Si Si O Si Si O O O Si O O O O O O O Hf O O Hf O O O Hf Hf O Hf O Hf Hf Hf Hf O Hf O O Hf O O O Hf Hf Hf O O O O O O O O O O O O Hf Hf O Hf Hf O O O Hf O O Hf O O O O O Hf O O O O O O Hf O O Hf O O O O Hf Ca O Ca O O O Ca Ca", "tags": "00000010100110011001011100111000000101111111001101010010101110101011111111121122221111221121212211222221111222121122121111112121212212212211222211111111", "positions_angstrom": [[5.554, 1.892, 6.022], [6.562, 4.452, 5.514], [10.26, 9.547, 7.459], [0.335, 1.472, 8.578], [4.855, 10.169, 7.386], [3.696, 0.195, 5.046], [0.787, 7.08, 10.03], [0.95, 10.071, 5.132], [10.346, 8.524, 12.096], [6.982, 8.707, 7.487], [5.445, 3.518, 6.316], [2.395, 8.436, 11.779], [4.842, 1.27, 11.035], [2.313, 3.588, 5.95], [0.058, 5.784, 7.725], [4.339, 6.443, 9.509], [1.279, 4.515, 9.822], [0.138, 5.9, 6.11], [1.889, 1.726, 8.182], [4.004, 8.105, 12.094], [4.656, 7.613, 8.291], [2.803, 6.196, 8.586], [10.134, 8.001, 13.627], [8.056, 3.976, 9.468], [2.177, 0.62, 5.506], [10.296, 10.442, 8.788], [7.152, 4.154, 12.019], [2.47, 0.613, 12.063], [8.947, 2.432, 11.091], [8.821, 9.131, 5.428], [3.919, 3.954, 5.858], [5.776, 3.847, 7.906], [0.394, 7.495, 5.76], [2.238, 0.575, 7.114], [6.264, 9.827, 5.246], [5.7, 10.406, 11.12], [7.304, 8.705, 5.874], [3.215, 1.564, 11.057], [1.244, 5.922, 8.936], [0.879, 8.54, 14.567], [9.038, 0.108, 9.883], [5.85, 5.667, 9.518], [4.561, 7.571, 10.712], [2.387, 4.496, 11.003], [7.601, 5.665, 5.956], [6.919, 4.729, 8.71], [8.722, 0.874, 11.291], [4.995, 9.478, 12.294], [7.612, 5.646, 7.578], [3.673, 5.366, 10.746], [9.173, 5.46, 5.509], [9.56, 0.81, 12.778], [2.057, 3.175, 7.497], [10.387, 9.056, 5.916], [0.836, 9.648, 9.825], [5.102, 0.3, 5.902], [8.359, 3.944, 11.044], [5.566, 8.991, 8.252], [9.527, 5.084, 11.294], [1.016, 8.439, 10.894], [9.899, 2.15, 13.78], [7.103, 7.134, 5.419], [1.574, 5.119, 12.367], [1.957, 2.213, 5.083], [10.452, 5.094, 12.602], [1.336, 4.87, 5.6], [5.925, 9.688, 9.706], [0.816, 1.886, 14.542], [2.885, 3.082, 11.57], [10.113, 6.352, 13.584], [2.802, 1.556, 9.482], [7.213, 0.33, 11.78], [4.762, 2.88, 16.282], [10.03, 3.961, 16.285], [8.209, 6.804, 18.203], [1.305, 7.078, 20.422], [8.755, 8.504, 14.416], [10.059, 6.97, 16.403], [8.304, 5.713, 21.898], [10.055, 4.413, 21.527], [4.807, 1.829, 20.425], [4.807, 5.71, 21.894], [10.063, 5.399, 17.816], [6.447, 9.195, 16.054], [1.241, 2.715, 16.53], [8.157, 7.877, 16.369], [6.553, 9.662, 21.524], [6.557, 4.417, 21.525], [8.356, 4.262, 18.161], [6.482, 0.154, 17.759], [6.553, 8.19, 20.132], [1.26, 4.224, 18.086], [1.304, 1.828, 20.426], [1.384, 6.777, 18.226], [1.303, 8.518, 21.947], [8.303, 0.46, 21.902], [4.806, 7.998, 16.575], [10.056, 0.122, 17.964], [10.053, 9.664, 21.525], [3.056, 2.939, 20.141], [10.055, 2.94, 20.139], [8.302, 8.519, 21.944], [4.808, 3.27, 21.951], [3.169, 9.212, 16.138], [1.174, 9.485, 17.644], [6.733, 3.927, 16.32], [4.824, 6.79, 18.228], [4.801, 0.46, 21.897], [10.055, 8.189, 20.135], [3.055, 8.191, 20.135], [4.82, 9.44, 18.024], [8.304, 7.078, 20.42], [2.992, 5.304, 17.809], [8.442, 9.492, 17.554], [4.804, 7.078, 20.42], [3.056, 4.413, 21.527], [1.405, 1.497, 18.258], [1.305, 5.709, 21.895], [6.516, 6.634, 16.181], [6.576, 5.338, 17.832], [3.107, 6.64, 16.203], [2.826, 3.996, 16.141], [1.48, 7.907, 16.427], [4.105, 7.28, 13.475], [8.306, 3.27, 21.952], [3.084, 1.447, 16.184], [10.052, 5.661, 19.939], [8.178, 1.467, 18.322], [8.305, 1.827, 20.427], [6.48, 1.395, 16.195], [1.304, 3.267, 21.954], [3.047, 0.412, 19.94], [4.764, 4.252, 17.849], [3.055, 5.662, 19.941], [10.05, 0.411, 19.942], [3.119, 0.179, 17.754], [4.804, 8.518, 21.948], [6.552, 0.412, 19.941], [8.357, 2.739, 16.697], [4.796, 1.468, 18.222], [1.302, 0.459, 21.899], [6.556, 5.662, 19.937], [6.557, 2.94, 20.138], [3.053, 9.665, 21.525], [7.386, 0.093, 14.231], [9.995, 1.401, 16.555], [6.919, 4.314, 14.064], [4.872, 3.605, 14.488], [10.048, 3.7, 13.314], [8.457, 2.226, 14.6], [2.19, 0.042, 14.05], [3.372, 5.233, 14.007]]}, "structure_after_r2SCAN": {"cell_angstrom": [10.5, 10.5, 27.0], "elements": "O O O O O O O O O O Si O O Si O Si O Si Si Si O O Si O Si Si O O O O O O O O O Si Si Si Si O O O O Si Si Si Si O O O O O O Si O Si Si Si O Si Si O O O Si O O O O O O O Hf O O Hf O O O Hf Hf O Hf O Hf Hf Hf Hf O Hf O O Hf O O O Hf Hf Hf O O O O O O O O O O O O Hf Hf O Hf Hf O O O Hf O O Hf O O O O O Hf O O O O O O Hf O O Hf O O O O Hf Ca O Ca O O O Ca Ca", "tags": "00000010100110011001011100111000000101111111001101010010101110101011111111121122221111221121212211222221111222121122121111112121212212212211222211111111", "positions_angstrom": [[5.554, 1.892, 6.022], [6.562, 4.452, 5.514], [10.26, 9.547, 7.459], [0.335, 1.472, 8.578], [4.855, 10.169, 7.386], [3.696, 0.195, 5.046], [0.846, 6.949, 10.022], [0.95, 10.071, 5.132], [10.164, 8.295, 11.962], [6.982, 8.707, 7.487], [5.445, 3.518, 6.316], [2.247, 8.297, 11.918], [4.884, 1.148, 11.072], [2.313, 3.588, 5.95], [0.058, 5.784, 7.725], [4.338, 6.373, 9.442], [1.347, 4.385, 9.68], [0.138, 5.9, 6.11], [1.889, 1.726, 8.182], [3.879, 7.915, 12.167], [4.656, 7.613, 8.291], [2.829, 6.142, 8.522], [9.855, 7.587, 13.393], [7.93, 3.795, 9.462], [2.177, 0.62, 5.506], [10.296, 10.442, 8.788], [7.204, 4.559, 12.07], [2.519, 0.417, 11.963], [7.998, 2.282, 11.384], [8.821, 9.131, 5.428], [3.919, 3.954, 5.858], [5.776, 3.847, 7.906], [0.394, 7.495, 5.76], [2.238, 0.575, 7.114], [6.264, 9.827, 5.246], [5.64, 10.229, 11.141], [7.304, 8.705, 5.874], [3.244, 1.433, 11.036], [1.282, 5.837, 8.875], [0.449, 8.143, 14.459], [8.902, 0.211, 9.669], [5.896, 5.704, 9.513], [4.349, 7.433, 10.752], [2.452, 4.335, 10.849], [7.601, 5.665, 5.956], [6.919, 4.729, 8.71], [8.518, 0.75, 11.144], [4.941, 9.28, 12.34], [7.612, 5.646, 7.578], [3.769, 5.147, 10.586], [9.173, 5.46, 5.509], [9.783, 0.706, 12.191], [2.057, 3.175, 7.497], [10.387, 9.056, 5.916], [0.73, 9.575, 9.871], [5.102, 0.3, 5.902], [8.137, 3.892, 11.048], [5.566, 8.991, 8.252], [9.604, 4.586, 11.051], [0.916, 8.31, 10.878], [9.863, 1.771, 13.457], [7.103, 7.134, 5.419], [1.574, 4.899, 12.189], [1.957, 2.213, 5.083], [10.453, 4.726, 12.387], [1.336, 4.87, 5.6], [5.846, 9.554, 9.737], [0.706, 1.365, 14.258], [2.948, 2.96, 11.576], [10.042, 5.984, 13.295], [2.834, 1.534, 9.466], [7.189, -0.076, 11.742], [4.526, 1.917, 15.95], [9.805, 3.092, 15.954], [7.91, 5.902, 17.776], [1.01, 6.139, 19.979], [8.399, 7.868, 14.08], [9.75, 6.109, 15.988], [8.009, 4.773, 21.454], [9.76, 3.474, 21.083], [4.512, 0.89, 19.982], [4.512, 4.77, 21.451], [9.779, 4.53, 17.391], [6.149, 8.28, 15.631], [1.014, 1.877, 16.238], [7.837, 6.976, 15.939], [6.258, 8.723, 21.081], [6.262, 3.477, 21.082], [8.055, 3.38, 17.713], [6.201, -0.8, 17.33], [6.258, 7.25, 19.689], [1.031, 3.379, 17.708], [1.009, 0.888, 19.983], [1.095, 5.898, 17.807], [1.008, 7.579, 21.504], [8.008, -0.479, 21.458], [4.436, 7.132, 15.863], [9.736, -0.768, 17.502], [9.758, 8.724, 21.082], [2.76, 2.0, 19.697], [9.76, 2.0, 19.695], [8.007, 7.58, 21.501], [4.513, 2.33, 21.508], [2.788, 8.355, 15.747], [0.886, 8.576, 17.359], [6.44, 3.027, 15.844], [4.472, 5.878, 17.672], [4.506, -0.479, 21.453], [9.76, 7.25, 19.692], [2.76, 7.251, 19.691], [4.517, 8.532, 17.497], [8.009, 6.138, 19.976], [2.77, 4.473, 17.371], [8.119, 8.576, 17.171], [4.509, 6.138, 19.977], [2.761, 3.474, 21.084], [1.082, 0.588, 17.87], [1.01, 4.769, 21.452], [6.258, 5.71, 15.701], [6.273, 4.456, 17.344], [2.718, 5.741, 15.679], [2.645, 3.11, 15.771], [1.137, 7.069, 16.047], [4.059, 7.12, 13.589], [8.01, 2.331, 21.508], [2.803, 0.548, 15.834], [9.757, 4.721, 19.496], [7.927, 0.566, 17.886], [8.01, 0.888, 19.983], [6.266, 0.459, 15.761], [1.009, 2.328, 21.511], [2.752, -0.528, 19.497], [4.507, 3.329, 17.468], [2.76, 4.723, 19.497], [9.755, -0.528, 19.498], [2.814, -0.78, 17.351], [4.509, 7.578, 21.505], [6.257, -0.528, 19.497], [8.105, 1.883, 16.267], [4.54, 0.554, 17.795], [1.006, -0.48, 21.456], [6.261, 4.722, 19.494], [6.262, 2.001, 19.694], [2.758, 8.726, 21.082], [6.783, -0.95, 13.9], [9.728, 0.506, 16.087], [6.596, 3.187, 13.442], [4.582, 2.466, 14.06], [10.148, 3.331, 13.134], [8.385, 1.675, 14.182], [1.898, -0.52, 13.758], [3.063, 4.049, 13.805]]}, "run_times": ["melt and quench of 2 cells with the learned potential PET-MAD, 64 runs (152 atoms): 1,801 to 5,402 s each on 4 vCPUs (AMD EPYC, Intel Xeon).", "r²SCAN relaxation, 128 runs (152 atoms): 85 to 883 s each on 16 vCPUs (AMD EPYC, Intel Xeon).", "HSE06 single point, 4 runs (152 atoms): 352 to 643 s each on 16 vCPUs (AMD EPYC, Intel Xeon)."]}